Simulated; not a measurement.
{"formula": "Ag2ZnScF7", "space_group": "Imm2", "property": "electric field gradients and quadrupole couplings", "method": {"name": "r²SCAN", "program": "dft", "known_error": "In our tests on 74 crystals, 83 quadrupole couplings of various elements lay typically 10% from the measured ones, and within 25% four times in five, though small ones can be far off."}, "notes": ["The gradients are for atoms at rest. Vzz is the tensor's principal value of largest size. A coupling is the size of eQVzz/h, for the isotope's tabulated quadrupole moment Q (Stone, IAEA, INDC(NDS)-0833, 2021). A site's number counts its element's sites in the structure's order.", "The remaining notes are on the crystal's structure and ground state.", "r²SCAN puts Cu's and Ag's filled d levels too high, so such a compound's gap is typically 1 to 2 eV too narrow, and can close."], "caution": "Some of these results are doubtful; see the notes after them.", "structure": {"cell": {"a": 7.445, "b": 10.61, "c": 7.785}, "sites": [["Ag", "4c", 0.2431, 0, 0], ["Ag", "4d", 0, 0.2635, 0.2146], ["Zn", "4c", 0.2477, 0, 0.4661], ["Sc", "4d", 0, 0.2485, 0.7186], ["F", "2a", 0, 0, 0.3762], ["F", "2b", 0, 0.5, 0.0489], ["F", "4d", 0, 0.1552, 0.948], ["F", "4d", 0, 0.3474, 0.4932], ["F", "8e", 0.1979, 0.133, 0.6458], ["F", "8e", 0.1999, 0.3663, 0.7857]], "relaxed_in": "r²SCAN", "starting_structure": "a calculated one from the Materials Cloud three-dimensional crystals database, as copied in the data set Massive Atomic Diversity"}, "values": {"sites": {"Ag1": {"Vzz_1e21_V_per_m2": 5.34, "asymmetry": 0.23}, "Ag2": {"Vzz_1e21_V_per_m2": -4.74, "asymmetry": 0.88}, "Zn": {"Vzz_1e21_V_per_m2": -2.93, "asymmetry": 0.13, "isotope": "67Zn", "quadrupole_coupling_size_MHz": 8.65, "highest_NQR_line_MHz": 2.58}, "Sc": {"Vzz_1e21_V_per_m2": 2.56, "asymmetry": 0.48, "Vzz_axis": "at 66° to its shortest bond (to F)", "isotope": "45Sc", "quadrupole_coupling_size_MHz": 13.6, "highest_NQR_line_MHz": 2.85}, "F1": {"Vzz_1e21_V_per_m2": 7.74, "asymmetry": 0.3}, "F2": {"Vzz_1e21_V_per_m2": 7.55, "asymmetry": 0.02}, "F3": {"Vzz_1e21_V_per_m2": 1.78, "asymmetry": 0.76}, "F4": {"Vzz_1e21_V_per_m2": 1.72, "asymmetry": 0.71}, "F5": {"Vzz_1e21_V_per_m2": 4.36, "asymmetry": 0.68}, "F6": {"Vzz_1e21_V_per_m2": 3.98, "asymmetry": 0.5}}}, "ground_state": {"method": "r²SCAN", "program": "dft", "energy_above_hull_meV_per_atom": 12, "magnetic_order": "none"}, "notes_on_the_results": {"notes": ["Where the asymmetry is near 1, Vzz's sign and axis say little."]}, "run_times": {"this_property": ["r²SCAN single point with electric field gradients (22 atoms, 5×5×5 k-mesh): 41 s on 4 vCPUs (AMD EPYC)."]}}